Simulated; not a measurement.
{"formula": "TlAlSiO4", "space_group": "Pnma", "property": "dielectric response", "method": {"name": "r²SCAN perturbation theory, at 0 K", "program": "dft", "known_error": "In our tests against measurements, in r²SCAN, electronic permittivities of main-group and closed-shell compounds were typically 4% too high (65 crystals)."}, "notes": ["The indices and the reflectance, at normal incidence, hold well below the gap and above the vibrations, and the polarisability is by Clausius and Mossotti's relation. A single permittivity is a mean over directions, and the single index and the reflectance follow from the mean electronic permittivity. The principal indices are listed lowest first, and the birefringence is their spread.", "Tensors have x along a and y in the plane of a and b, and a Born tensor is that of the atom at its site's listed position, with a row for each direction of the field. An element's sites are numbered in the structure's order.", "The listed frequencies are harmonic, at Γ and transverse, with each degenerate set given once. Stability away from Γ wasn't calculated.", "The values leave out spin–orbit coupling.", "The remaining notes are on the crystal's structure and ground state.", "The gap in r²SCAN is typically 20 to 30% too narrow, by our tests.", "With spin–orbit coupling a gap in r²SCAN is usually too narrow, so it needn't be nearer the real one than the gap without."], "caution": "Some of these results are doubtful; see the notes after them.", "values": {"static_permittivity": null, "electronic_permittivity": 3.13, "ionic_permittivity": null, "refractive_index": 1.77, "principal_refractive_indices": [1.755, 1.768, 1.786], "birefringence": 0.031, "reflectance_below_the_gap": 0.077, "electronic_polarisability_Å3_per_formula_unit": 10.5, "static_permittivity_tensor": null, "electronic_permittivity_tensor": [[3.19, 0, 0], [0, 3.08, 0], [0, 0, 3.13]], "born_charges_e": [{"site": "Tl", "mean": 1.74, "tensor": [[1.71, 0, 0.05], [0, 1.73, 0], [0.06, 0, 1.79]]}, {"site": "Al", "mean": 2.85, "tensor": [[2.91, 0, -0.15], [0, 2.79, 0], [-0.13, 0, 2.85]]}, {"site": "Si", "mean": 3.17, "tensor": [[3.36, 0, -0.13], [0, 3.04, 0], [-0.08, 0, 3.12]]}, {"site": "O1", "mean": -1.9, "tensor": [[-2.93, 0, 0.05], [0, -1.36, 0], [0.07, 0, -1.42]]}, {"site": "O2", "mean": -1.91, "tensor": [[-1.49, 0, -0.33], [0, -1.56, 0], [-0.29, 0, -2.68]]}, {"site": "O3", "mean": -1.97, "tensor": [[-1.78, -0.08, -0.06], [-0.06, -2.32, -0.15], [-0.05, -0.23, -1.82]]}], "infrared_active_frequencies_cm-1": [30, 48, 50, 59, 62, 74, 91, 159, 209, 224, 311, 322, 351, 372, 374, 413, 423, 527, 535, 588, 612, 637, 661, 684, 908, 955, 1001, 1075, 1076, 1141, 1148], "permittivity_that_each_adds": null, "other_optical_frequencies_cm-1": [22, 24, 25, 34, 34, 37, 47, 56, 56, 59, 65, 112, 114, 180, 184, 189, 200, 225, 240, 254, 261, 311, 318, 324, 335, 363, 376, 378, 389, 409, 414, 451, 452, 457, 579, 640, 642, 646, 663, 742, 771, 908, 908, 908, 944, 975, 1063, 1099, 1100, 1137], "highest_polar_longitudinal_frequency_cm-1": 1196}, "measured": ["Measured on TlAlSiO4 (phase not stated): refractive index 1.755 (at 589 nm, least principal value)."], "structure": {"cell": {"a": 8.198, "b": 5.408, "c": 9.51}, "sites": [["Tl", "4c", 0.009, 0.25, 0.1834], ["Al", "4c", 0.3079, 0.25, 0.9124], ["Si", "4c", 0.2087, 0.25, 0.5731], ["O", "4c", 0.0148, 0.25, 0.562], ["O", "4c", 0.269, 0.25, 0.734], ["O", "8d", 0.2146, 0.5075, 0.9932]], "relaxed_in": "r²SCAN", "starting_structure": "a measured one from the Crystallography Open Database"}, "ground_state": {"method": "r²SCAN", "program": "dft", "energy_above_hull_meV_per_atom": 0, "magnetic_order": "none"}, "notes_on_the_results": {"notes": ["The static permittivity is too unsure to count as a result. It rests on a polar vibration so soft, at 30 cm⁻¹, that a small error in the forces would change it by more than a fifth. As calculated, the static permittivity would be 9.84 along a, 22.7 along b and 10.4 along c, with a mean of 14.3. The polar vibrations' mean frequency, weighted by what each adds and taken over inverse squares, is only roughly 44 cm⁻¹.", "The lowest optical vibration's kinetic energy is 94% O, and the highest one's 76% O and 21% Si.", "The lowest vibration at Γ, at 22 cm⁻¹, is too near zero to tell whether the crystal would distort.", "The structure's symmetry forbids piezoelectricity.", "The remaining notes are on the crystal's structure and ground state.", "The crystal's relaxation began in space group P2_1/c with 28 atoms in the primitive cell, and ended within 0.03 Å of the higher symmetry of space group Pnma.", "Learned potentials relaxed some other structures of this formula and put them higher, and DFT didn't calculate them, so one may still be lower."]}, "run_times": {"this_property": ["r²SCAN DFPT Γ-point phonons, permittivity and Born charges with their ground state (28 atoms, 24 k-points, further k-points of its own for the field's response): 62 s on 16 vCPUs (AMD EPYC)."]}}